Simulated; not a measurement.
{"material": "amorphous Zr₆₄Al₁₇Hf₁₄La₅ oxynitride with 38% N", "nominal_atomic_percent": {"Al": 6.57, "Hf": 5.41, "La": 1.93, "N": 23.32, "O": 38.05, "Zr": 24.73}, "how_its_cells_were_made": "The learned potential PET-MAD-S 1.6 cooled 6 melts of about 100 atoms (starting temperature 3700 to 4500 K) at 81 to 280 K/ps, with its pressure corrected to DFT's, to 45% of their starting temperature, and then to 300 K in a few ps. VASP, in r²SCAN+rVV10 without spin, then relaxed each glass's atoms and volume at 0 K. Springs kept the hot anions from pairing. So fast a quench leaves more disorder than a real glass has, and the composition may really crystallise or unmix.", "cell": "Number 6 of 6. One cell's values scatter about the glass's.", "atoms_in_the_cell": {"Al": 7, "Hf": 5, "La": 2, "N": 23, "O": 37, "Zr": 24}, "structure": {"method": "A learned potential's quench, last relaxed in r²SCAN+rVV10 by our DFT code.", "cubic_cell_side_angstrom": 10.875, "positions_angstrom": {"Al": [[6.92, 0.8, 2.2], [6.0, 3.88, 8.8], [8.84, 5.28, 9.57], [7.38, 6.07, 7.03], [5.57, 4.57, 5.54], [9.45, 8.1, 3.22], [7.16, 7.11, 4.18]], "Hf": [[0.88, 3.14, 8.83], [9.42, 2.52, 0.15], [3.07, 4.16, 6.91], [1.66, 10.54, 0.05], [2.86, 0.46, 8.18]], "La": [[7.04, 0.32, 9.77], [6.8, 8.05, 1.14]], "N": [[10.2, 4.57, 8.48], [7.67, 1.68, 0.8], [0.84, 6.61, 4.98], [4.77, 0.03, 7.48], [9.12, 1.67, 9.25], [9.56, 6.96, 9.97], [10.7, 2.03, 7.17], [6.36, 6.17, 5.5], [7.52, 4.79, 8.36], [5.1, 3.9, 7.2], [10.81, 9.18, 4.05], [0.55, 3.5, 10.85], [8.47, 4.43, 0.3], [8.3, 6.68, 2.82], [1.18, 8.58, 10.2], [1.08, 0.81, 9.39], [1.9, 5.05, 8.23], [2.9, 6.59, 2.84], [5.37, 1.85, 2.25], [1.94, 10.63, 6.43], [2.55, 2.35, 7.63], [9.19, 4.08, 5.79], [3.81, 4.88, 4.89]], "O": [[8.99, 6.71, 6.65], [8.29, 3.75, 2.79], [2.05, 2.58, 3.82], [9.2, 9.71, 9.65], [3.52, 10.86, 3.48], [0.55, 9.89, 1.63], [6.0, 0.03, 5.15], [4.83, 8.54, 5.88], [7.9, 1.58, 6.21], [7.05, 7.49, 8.07], [8.1, 8.61, 4.56], [6.22, 3.1, 4.78], [0.23, 4.34, 2.77], [0.32, 7.44, 7.62], [7.48, 9.87, 7.45], [4.98, 6.99, 0.43], [5.69, 7.67, 3.27], [3.7, 8.03, 8.38], [2.52, 1.2, 1.16], [10.77, 7.27, 2.0], [2.56, 6.37, 10.69], [5.38, 4.67, 2.4], [6.59, 2.2, 8.44], [3.95, 1.78, 5.37], [6.13, 10.25, 1.49], [3.08, 9.16, 1.41], [10.4, 1.42, 4.43], [3.49, 10.46, 10.1], [2.67, 8.61, 4.62], [8.11, 0.59, 3.51], [2.97, 3.9, 2.04], [8.94, 9.31, 1.9], [5.46, 3.98, 10.49], [5.72, 9.08, 9.89], [9.98, 9.66, 6.81], [1.26, 3.99, 5.76], [10.51, 1.48, 1.59]], "Zr": [[5.69, 1.77, 6.56], [3.82, 5.56, 1.26], [9.46, 5.27, 1.98], [7.83, 10.39, 5.53], [0.83, 8.64, 5.84], [1.29, 2.78, 1.7], [6.59, 3.54, 1.23], [10.36, 0.34, 8.26], [8.75, 3.07, 7.63], [3.89, 10.33, 5.37], [9.0, 8.24, 8.06], [8.55, 2.74, 4.51], [10.09, 0.01, 2.93], [1.64, 8.29, 2.77], [5.48, 8.84, 7.84], [10.22, 8.56, 0.24], [4.27, 7.05, 4.5], [1.26, 1.81, 5.66], [1.78, 5.04, 3.96], [4.2, 2.92, 3.59], [10.7, 5.45, 6.51], [3.63, 8.23, 10.32], [4.17, 0.12, 1.71], [0.92, 6.45, 9.36]]}}, "density": {"method": "The volume that VASP's r²SCAN+rVV10 gave after the learned potential's quench.", "known_error": "It was 4% from the measured density (root mean square) in 45 oxide glasses and dense films.", "g_per_cm3": 5.76}, "thermal_conductivity": {"method": "Calculated by the harmonic theory of Allen and Feldman, in r²SCAN+rVV10 without spin, by our plane-wave PAW DFT code. That relaxed the cell's atoms again at its volume, to 0.003 eV/Å, and found its force constants by perturbation theory, at 500 eV and Γ. They were interpolated to 4×4×4 wavevectors, with the long-ranged forces of the Born charges. A mode's diffusivity sums its couplings to the others by the heat flux, and we gave that sum's delta function a Gaussian's standard deviation of 1.2 meV, which is four spacings of the lower half of the modes. The modes have Bose–Einstein statistics, and the structure is frozen at every temperature. Anharmonicity, the long free paths of sound waves, any electrons' heat and a film's interfaces are left out.", "known_error": "It usually reads low, and it failed its check on films. For about 55 bulk oxide glasses at room temperature, it gave a median 0.8 of the measured value, and 0.65 to 1.1 for eight in ten. About a quarter of those were measured as diffusivities, which we multiplied by our own heat capacities. For 19 oxide and nitride films the median was 0.8 too, but that range was 0.5 to 1.6, and it predicted the changes between one laboratory's films no better than assuming none. In–Zn and In–Ga–Zn oxides read 0.45 to 0.75, and no oxide of Hf or Zr could be checked. Other temperatures are nearly unchecked, and the cold values can be much lower still, as Si₃N₄'s was at 100 K.", "at_300_k_w_per_m_k": 0.901, "along_x_y_and_z_at_300_k_w_per_m_k": [0.876, 0.918, 0.91], "by_temperature_w_per_m_k": {"100 K": 0.424, "150 K": 0.607, "200 K": 0.74, "250 K": 0.835, "300 K": 0.901, "400 K": 0.984, "500 K": 1.03, "600 K": 1.06}}, "dielectric_response": {"method": "Perturbation theory in r²SCAN+rVV10 by our DFT code, on a shifted 2×2×2 mesh, with the ions' part from the harmonic modes at Γ. One soft mode can dominate that part in a cell.", "known_error": "These weren't themselves checked against measurements. In 356 oxide cells both constants were a median 2% above those of a method in VASP, whose static constant erred by about 25% against measured oxides. That one was 1.6 to 1.8 times too high for five of nine films with much La or Zr, and only 0.4 to 0.6 of the four highest measured constants, those of Nb₂O₅, SrTa₂O₆, LaLuO₃ and a bismuth borate.", "electronic_dielectric_constant": 5.43, "static_dielectric_constant": 23.8, "mean_born_charges_e": {"Al": 2.77, "Hf": 4.24, "La": 4.54, "N": -3.11, "O": -2.66, "Zr": 5.01}}, "notes_on_the_results": {"remarks": ["1 of the 6 melts showed Bragg peaks at first, and ended amorphous only when cooled again, faster."]}, "run_times": ["r²SCAN+rVV10 relaxation, perturbation theory with a field and Allen–Feldman sums in our DFT code (98 atoms): 564 s on 16 vCPUs (AMD EPYC)."]}